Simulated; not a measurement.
{"formula": "C5H16N2O11S2U", "space_group": "P-1", "property": "effective masses", "method": {"name": "r²SCAN+rVV10 without spin–orbit coupling or phonons, as the bare bands' conductivity masses, averaged over each edge's carriers at 300 K", "program": "The DFT code and BoltzTraP2 26.3.1"}, "notes": ["A carrier's mass is the harmonic mean over directions.", "The distance to the next band is the least at one k-point, among the states within 0.1 eV of the edge.", "A density-of-states mass gives the effective density of states at 300 K, and can lie under the conductivity mass where a band isn't parabolic.", "Values are capped at 50 mₑ. A heavier mass is only rough, and the interpolation's noise can make it far too light.", "In reality an actinide's 5f bands are much changed by spin–orbit coupling and by correlation, which are left out, so the figures for any edge that is made of them are only a rough guide.", "Coordinates of k are in the reciprocal axes of the conventional cell.", "The remaining notes are on the crystal's structure and ground state.", "The gap in r²SCAN+rVV10 is typically 20 to 30% too narrow, by our tests.", "With spin–orbit coupling a gap in r²SCAN+rVV10 is usually too narrow, so it needn't be nearer the real one than the gap without."], "caution": "Some of these results are doubtful; see the notes after them.", "structure": {"cell": {"a": 7.887, "b": 8.026, "c": 10.936, "alpha": 72.7, "beta": 82.4, "gamma": 78.57}, "sites": [["N", "2i", 0.0595, 0.2639, 0.2487], ["N", "2i", 0.4155, 0.2767, 0.2771], ["H", "2i", 0.0025, 0.6564, 0.6945], ["H", "2i", 0.0136, 0.7457, 0.2045], ["H", "2i", 0.0054, 0.8803, 0.8654], ["H", "2i", 0.019, 0.3252, 0.6442], ["H", "2i", 0.0842, 0.4827, 0.0876], ["H", "2i", 0.0884, 0.0443, 0.4113], ["H", "2i", 0.1468, 0.8778, 0.7226], ["H", "2i", 0.1589, 0.687, 0.8567], ["H", "2i", 0.2239, 0.2808, 0.0803], ["H", "2i", 0.2309, 0.0233, 0.2746], ["H", "2i", 0.2449, 0.2692, 0.441], ["H", "2i", 0.2548, 0.5234, 0.245], ["H", "2i", 0.3871, 0.0674, 0.4446], ["H", "2i", 0.3927, 0.4909, 0.1098], ["H", "2i", 0.486, 0.1961, 0.2233], ["H", "2i", 0.5068, 0.3175, 0.3165], ["U", "2i", 0.3789, 0.2516, 0.7505], ["C", "2i", 0.0727, 0.8006, 0.803], ["C", "2i", 0.1693, 0.3672, 0.1414], ["C", "2i", 0.1721, 0.1122, 0.3329], ["C", "2i", 0.3051, 0.1784, 0.3847], ["C", "2i", 0.3087, 0.4289, 0.1907], ["O", "2i", 0.0608, 0.3217, 0.726], ["O", "2i", 0.0749, 0.6865, 0.4925], ["O", "2i", 0.1381, 0.8258, 0.0765], ["O", "2i", 0.2466, 0.0815, 0.9363], ["O", "2i", 0.3176, 0.4504, 0.5515], ["O", "2i", 0.328, 0.7461, 0.5647], ["O", "2i", 0.3436, 0.6848, 0.3581], ["O", "2i", 0.3538, 0.4319, 0.8193], ["O", "2i", 0.3972, 0.9083, 0.1206], ["O", "2i", 0.3956, 0.0747, 0.6798], ["O", "2i", 0.4033, 0.7853, 0.9417], ["S", "2i", 0.2655, 0.6462, 0.4933], ["S", "2i", 0.2964, 0.8942, 0.0177]], "relaxed_in": "r²SCAN+rVV10", "starting_structure": "a measured one from the Crystallography Open Database"}, "values": {"electron_mass_mₑ": "over 50", "electron_masses_by_direction_mₑ": {"at 4° from [01−1]": "over 50", "at 4° from a": "over 50", "at 22° from [011]": "over 50"}, "electron_density_of_states_mass_mₑ": 40, "effective_density_of_conduction_states_at_300_K_per_cm3": 6.4e+21, "conduction_bottom_at": "Γ", "distance_to_the_next_conduction_band_eV": 0.01, "hole_mass_mₑ": 26, "hole_masses_by_direction_mₑ": {"at 3° from [11−1]": 12, "at 20° from [1−11]": 32, "at 19° from [011]": "over 50"}, "hole_density_of_states_mass_mₑ": 14, "effective_density_of_valence_states_at_300_K_per_cm3": 1.3e+21, "valence_top_at": "zone-boundary point k = (0, 0.5, 0)", "distance_to_the_next_valence_band_eV": 0.01}, "ground_state": {"method": "r²SCAN+rVV10", "program": "dft", "energy_above_hull_meV_per_atom": 111, "magnetic_order": "none"}, "notes_on_the_results": {"notes": ["The conduction band comes within 0.02 eV of its bottom at the zone-boundary point k = (0, 0.5, 0) too.", "Electrons, whose edge lies at Γ: 2900 mₑ at 4° from [01−1], 4000 at 4° from a and over 100000 at 22° from [011], with a harmonic mean of 5000. Their band comes within 0.02 eV of that edge at the zone-boundary point k = (0, 0.5, 0), where the gap counts as direct. Their density-of-states mass, with all bands and valleys, is 40.1 mₑ. At the edge's own wavevector, the next band lies 0.02 eV higher. Among the states within 0.1 eV of the edge, that vertical distance falls to about 0.01 eV.", "Holes, whose edge lies at the zone-boundary point k = (0, 0.5, 0): 12.5 mₑ at 3° from [11−1], 32.4 at 20° from [1−11] and 160 at 19° from [011], with a harmonic mean of 25.6. Their density-of-states mass, with all bands and valleys, is 13.6 mₑ. At the edge's own wavevector, the next band lies 0.10 eV lower. Among the states within 0.1 eV of the edge, that vertical distance falls to about 0.01 eV.", "With spin–orbit coupling the conduction bottom is at the zone-boundary point k = (0, 0.5, 0.5), so the electrons' masses may differ from these.", "The remaining notes are on the crystal's structure and ground state.", "The ground state's band edges weren't searched for again with spin–orbit coupling, so its gap with that may be too wide."], "on_the_method": {"known_error": "We have no test on bands as narrow as its electrons' and holes', whose masses depend strongly on the functional, and whose real carriers often hop as small polarons."}}, "run_times": {"this_property": ["r²SCAN+rVV10 single point with band energies, 5 runs (74 atoms, 18 k-points): from 17 s (bands at 1 k-point) to 91 s (bands at 320 k-points) on 16 vCPUs (AMD EPYC), summing to 4.3 min.", "BoltzTraP2, band interpolation and Boltzmann transport (74 atoms, 18 bands, 122 irreducible k-points): 5 s on 4 vCPUs (AMD EPYC).", "Together these used 69 vCPU-minutes."]}}